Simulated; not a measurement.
{"formula": "Ba2NbVS6", "space_group": "C2/m", "property": "relaxed structure and formation energy", "method": {"name": "r²SCAN", "program": "dft", "known_error": "On compounds other than oxides and halides in our tests, it missed measured formation enthalpies by 0.06 eV per atom and volumes by 1.6% on average. Its competing phases and elements may have used any of our builds. Put on one zero, their energies agreed within 0.13 meV per atom in nine of ten, but about one magnetic run in fifty ended in another state."}, "notes": ["A learned potential took the relaxation's first steps, and DFT finished it. No distortion of lower symmetry was looked for, except any that an order of spins or orbitals brings, so the crystal may be unstable against one.", "The hull is built from a list of measured and predicted phases of these elements, in the same method. Most of those were relaxed by a learned potential and then loosely by DFT, which in a few left the potential's cell as it was.", "In our tests the cohesive energies of 22 transition metals missed by 0.4 eV per atom on average, and a compound carries its elements' errors in proportion.", "A label such as Ba1 counts that element's sites, in the structure's order.", "The formation energy is relative to bcc Ba, bcc Nb, bcc V and orthorhombic S₈.", "Our list of phases has no other structure of this formula, so none was compared.", "Its gap is called direct or indirect in the zone of the magnetic cell, which is twice as large as the crystal's primitive cell and folds its bands.", "r²SCAN can choose the wrong magnetic order, or give one to a crystal that really has none."], "caution": "Some of these results are doubtful; see the notes after them.", "structure": {"cell": {"a": 11.894, "b": 6.805, "c": 12.294, "beta": 111.9}, "sites": [["Ba", "4i", 0.1283, 0, 0.3685], ["Ba", "4i", 0.288, 0, 0.8771], ["Nb", "2a", 0, 0, 0], ["Nb", "2d", 0, 0.5, 0.5], ["V", "4i", 0.4249, 0, 0.2465], ["S", "4i", 0.2189, 0, 0.1025], ["S", "4i", 0.3662, 0, 0.6102], ["S", "8j", 0.0188, 0.2523, 0.8661], ["S", "8j", 0.1231, 0.2524, 0.6402]], "relaxed_in": "r²SCAN", "before_relaxation": {"source": "a calculated one from the Alexandria database", "space_group": "R-3m", "cell": {"a": 6.849, "c": 33.943}, "sites": [["Ba", "6c", 0, 0, 0.1223], ["Ba", "6c", 0, 0, 0.2932], ["Nb", "3a", 0, 0, 0], ["Nb", "3b", 0, 0, 0.5], ["V", "6c", 0, 0, 0.4161], ["S", "18h", 0.1645, 0.8355, 0.6249], ["S", "18h", 0.1664, 0.8336, 0.4561]]}}, "values": {"formation_energy_eV_per_atom": -1.692, "energy_above_hull_meV_per_atom": 34, "cohesive_energy_eV_per_atom": 4.98, "band_gap_eV": 0.1, "gap_is_direct": false, "least_direct_gap_eV": 0.18, "density_g_per_cm3": 4.39, "volume_Å3_per_atom": 23.08, "magnetic_order": "antiferromagnetic", "kind_of_order_is_decided_in_this_method": true, "net_moment_μB_per_formula_unit": 0.0, "dimensions_of_bonding": 3, "is_polar": false, "nearest_neighbours_Å": {"V–S": 2.39, "Nb–S": 2.43, "Ba–S": 3.17}, "neighbours": {"Ba1": "12 S at 3.25 to 3.81 Å [BaS₁₂ anticuboctahedron]", "Ba2": "12 S at 3.17 to 3.73 Å [BaS₁₂ cuboctahedron]", "Nb1": "6 S (2 at 2.43 and 4 at 2.45 Å) [NbS₆ octahedron]", "Nb2": "6 S (2 at 2.44 and 4 at 2.46 Å) and 2 V at 2.90 Å [NbS₆ octahedron, angles 86 to 94°]", "V": "6 S (2 at 2.39, 3 at 2.43 and 1 at 2.45 Å) and 1 Nb at 2.90 Å [VS₆ octahedron]", "S1, S2, S3 and S4": "1 V at 2.39 to 2.45 Å, 1 Nb at 2.43 to 2.46 Å (V–S–Nb 73 to 170°) and 4 Ba at 3.17 to 3.81 Å"}, "lowest_mixture_of_other_formulas": [{"formula": "Ba3V2S7", "space_group": "P6_3", "share_of_atoms": 0.429, "formation_energy_eV_per_atom": -1.826, "structure_is_by_analogy": true}, {"formula": "BaNb3S6", "space_group": "P6_3/mcm", "share_of_atoms": 0.286, "formation_energy_eV_per_atom": -1.613, "structure_is_by_analogy": true}, {"formula": "Ba3V2S8", "space_group": "R-3m", "share_of_atoms": 0.186, "formation_energy_eV_per_atom": -1.705, "structure_is_from": "OQMD"}, {"formula": "Ba3Nb2S9", "space_group": "P2_1/c", "share_of_atoms": 0.1, "formation_energy_eV_per_atom": -1.66, "structure_is_by_analogy": true}], "energy_above_that_mixture_meV_per_atom": 34}, "notes_on_the_results": {"notes": ["The crystal's relaxation began in space group R-3m with 20 atoms in the primitive cell, and didn't keep that symmetry.", "Through its 12 S, Ba1 shares faces with 7 Ba, 4 Nb and 3 V, and corners with 9 Ba and 3 V. Through its 12 S, Ba2 shares faces with 7 Ba, 3 Nb and 4 V, and corners with 9 Ba and 3 Nb. Through its 6 S, Nb1 shares faces with 8 Ba, and corners with 6 V. Through its 6 S, Nb2 shares faces with 6 Ba and 2 V, and corners with 6 Ba. Through its 6 S, V shares faces with 7 Ba and 1 Nb, and corners with 3 Ba and 3 Nb.", "Calculated moments can open a gap as narrow as this crystal's in one that is really a metal, as r²SCAN's do in TaSe₂, though a real gap may also be wider."]}, "run_times": {"relaxation_and_ground_state": ["The learned potential PET-OMat, first guess at the structure, which DFT may not use (20 atoms): 11 s on 4 vCPUs (AMD EPYC).", "r²SCAN single point, 3 runs (20 atoms): from 19 s (108 k-points, light settings) to 22 s (25 k-points, spin-polarised) on 4 vCPUs (AMD EPYC), summing to 62 s.", "r²SCAN single point, 18 runs (spin-polarised): from 9 s (20 atoms, 49 k-points, light settings) to 1.9 min (40 atoms, 120 k-points) on 16 vCPUs (AMD EPYC), summing to 11 min.", "r²SCAN relaxation, 5 runs (spin-polarised): from 29 s (20 atoms, 108 k-points, 6 steps) to 2.1 min (40 atoms, 120 k-points, 5 steps) on 16 vCPUs (AMD EPYC), summing to 7.9 min.", "r²SCAN single point with band energies, 2 runs (40 atoms, 48 k-points, spin-polarised): 46 s (bands at 15 k-points) and 83 s (bands at 42 k-points) on 16 vCPUs (AMD EPYC).", "Together these used 5.7 vCPU-hours."]}}